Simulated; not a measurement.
{"formula": "Na4CP2O7·2H2O", "space_group": "P-4", "property": "vacancy", "of": {"defect": "C vacancy", "charge": 0}, "method": {"name": "r²SCAN+rVV10 supercell, relaxed in a fixed cell", "program": "dft", "known_error": "In 25 pure metals the vacancy's energy was 0.3 eV from the measured one on average and up to 1.1 eV off, and five vacancies other than O's in compounds with a gap were 0.2 to 1.1 eV too low; no alloy or metallic compound was checked, and of magnetic compounds only two oxides, whose O vacancies were 0.3 and 0.9 eV too high."}, "notes": ["It is in a supercell of 80 atoms that repeats every 10.5 Å.", "Only the neutral defect was calculated, though in a crystal with a gap a charged one may cost less.", "The remaining notes are on the crystal's structure and ground state.", "The gap in r²SCAN+rVV10 is typically 20 to 30% too narrow, by our tests."], "values": {"formation_energy_with_its_atom_put_in_its_element_eV": -2.28, "the_same_with_no_atom_moved_eV": 4.0, "element_as": "graphite (space group P6_3/mmc)", "change_of_net_moment_muB": 0.0}, "structure": {"cell": {"a": 8.367, "c": 6.361}, "sites": [["Na", "4h", 0.0335, 0.3022, 0.1423], ["Na", "4h", 0.3176, 0.5739, 0.303], ["H", "4h", 0.071, 0.1823, 0.6994], ["H", "4h", 0.1495, 0.8243, 0.5018], ["C", "2g", 0, 0.5, 0.6437], ["P", "4h", 0.1699, 0.5924, 0.7929], ["O", "2g", 0, 0.5, 0.4499], ["O", "4h", 0.1111, 0.7672, 0.804], ["O", "4h", 0.158, 0.8198, 0.3494], ["O", "4h", 0.1749, 0.5137, 0.0073], ["O", "4h", 0.3195, 0.5726, 0.6631]], "relaxed_in": "r²SCAN+rVV10", "starting_structure": "a measured one from the Crystallography Open Database"}, "ground_state": {"method": "r²SCAN+rVV10", "program": "dft", "energy_above_hull_meV_per_atom": 146, "magnetic_order": "none"}, "notes_on_the_results": {"notes": ["Since its energy is below zero, the perfect crystal would give up some C to the element.", "Relaxing moves the nearest atom, O, by 1.02 Å inwards. That counts only the distance from the site, and the whole move is up to 1.44 Å. The distances that shorten by 0.4 Å or more, to under 3.6 Å, are 2 O–P from 2.72 to 1.65 Å, 2 Na–O from 4.71 to 3.42 Å, 2 O–O from 3.31 to 2.51 Å, 2 O–O from 3.06 to 2.53 Å, 2 O–O from 3.84 to 2.55 Å and 2 H–O from 3.15 to 2.70 Å.", "The crystal's gap in r²SCAN+rVV10 is 2.53 eV, and the vacancy leaves no level deep in it, and no free electrons or holes.", "A learned potential (PET-OMat) gave DFT its first guess, and found no other low minimum by pushing the atoms around this vacancy. From the undistorted crystal, DFT reached the same energy."]}, "run_times": {"this_property": ["The learned potential PET-OMat, relaxations of a supercell with a vacancy (79 atoms, 1 defect position): 1.7 min on 16 vCPUs (AMD EPYC).", "r²SCAN+rVV10 relaxation in a fixed cell, 3 runs (2×2×2 k-mesh): from 20 s (79 atoms, 6 steps) to 26 s (79 atoms, 12 steps) on 16 vCPUs (AMD EPYC), summing to 70 s.", "r²SCAN+rVV10 single point, 7 runs: from 10 s (40 atoms, 54 k-points) to 25 s (79 atoms, 3×3×3 k-mesh) on 16 vCPUs (AMD EPYC), summing to 2.0 min.", "r²SCAN+rVV10 single point (40 atoms, 16 k-points): 16 s on 4 vCPUs (AMD EPYC).", "Together these used 79 vCPU-minutes.", "Its runs, timed or not, include those on the perfect crystal, but not any shared ones behind its element's energy."]}}